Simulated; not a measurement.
{"formula": "CoSn2", "space_group": "I4/mcm", "property": "core-level shift in X-ray photoemission", "of": {"line": "Sn 3d", "reference": "white tin, in space group 141"}, "method": {"name": "r²SCAN without spin–orbit coupling, with a core electron lifted to the Fermi level on one atom in a supercell of 24 atoms, and the valence electrons relaxed (ΔSCF). Our own script subtracts the reference crystal's result", "program": "VASP 6.6.1", "known_error": "Our only tests on magnets were ten lines of Fe, Co, Ni, NiO, Co₃Sn₂S₂, CuBi₂O₄ and VN (to which r²SCAN gives moments), of which divalent Cu's lay 1.5 eV below the measured one, and the others from 0.7 below to 0.4 above, while in ionic oxides without moments most lines were about 1 eV too high."}, "notes": ["A positive shift is a higher binding energy than the reference's. The initial-state part is from the level's depth in the ground state, and the screening part is positive where the hole is screened less well than in the reference. Satellites, vibrations and surfaces are left out.", "The level's depth is from the crystal's own cell, and the screening part from two runs of the supercell with the same settings, with the hole and without. There the hole's atom is a species of its own, and the others may have softer PAW files.", "The reference was calculated at its measured structure.", "The remaining notes are on the crystal's structure and ground state.", "A real form can lie above another if it is made at high pressure or temperature. DFT can also misrank two forms, as r²SCAN puts rutile above anatase, and hcp Co above bcc.", "r²SCAN puts the magnetic metals Cr, Fe and Co too low in energy beside many of their compounds, so one that has been made can seem unstable, most of all where that element is among its competing phases. r²SCAN puts grey tin, the reference for Sn, about 0.1 eV per atom too far below white tin, the metal (against the real difference in Mehl et al., arXiv:2010.07168). So a metal's formation energy can be about 0.1 eV too high for each Sn atom, as our fit to measured intermetallics also finds, with a wide scatter. That changes its energy above the hull only where elemental Sn is a competing phase.", "r²SCAN can give a metal moments that are too large, or that the real one lacks, and can choose the wrong order."], "values": {"binding_energy_from_the_fermi_level_eV": 485.17, "binding_energy_shift_eV": 0.27, "initial_state_part_eV": 0.09, "screening_part_eV": 0.19, "counted_from": "the Fermi level", "reference_counted_from": "the Fermi level"}, "structure": {"cell": {"a": 6.32, "c": 5.452}, "sites": [["Co", "4a", 0, 0, 0.25], ["Sn", "8h", 0.1671, 0.6671, 0]], "relaxed_in": "r²SCAN", "starting_structure": "a measured one from the Crystallography Open Database"}, "ground_state": {"method": "r²SCAN", "program": "our DFT code", "energy_above_hull_meV_per_atom": 112, "magnetic_order": "antiferromagnetic"}, "notes_on_the_results": {"notes": ["The spins were started in the crystal's antiferromagnetic order. The reference, white tin, is calculated with no moments allowed, so any shift includes what the moments themselves do.", "The remaining notes are on the crystal's structure and ground state.", "Another structure of this formula, one built by analogy with a form of IrSn₂, in space group Fm-3m, lies 55 meV per atom below the crystal."]}, "run_times": {"this_property": ["VASP, r²SCAN ground state with its core levels, 2 runs: 51 s (2 atoms, 4,320 k-points) and 7.6 min (12 atoms, 384 k-points, spin-polarised) on 16 vCPUs (AMD EPYC).", "VASP, r²SCAN ΔSCF core-level binding energy from a ground state and a core-hole run, 2 runs: 2.8 min (32 atoms, 3×3×3 k-mesh) and 7.7 min (24 atoms, 75 k-points, spin-polarised) on 16 vCPUs (AMD EPYC).", "Together these used 5.0 vCPU-hours.", "Its runs, timed or not, include those on its reference."]}}